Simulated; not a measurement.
{"formula": "ZrNiIrIn", "space_group": "F-43m", "property": "orbital make-up of the electronic states", "method": {"name": "r²SCAN, with Löwdin's projections of the states", "program": "our DFT code", "known_error": "In our tests on 61 crystals, our DFT code and VASP agreed within 0.05 eV on a centre and 1 point on a share nine times in ten, but another choice of orbitals often changes a share by 10 to 60% of itself, and typically moves a centre by 0.1 eV, or by 0.3 for an early metal's d and 0.7 for a metal's p."}, "notes": ["Our DFT code projects the states on free atoms' orbitals, made orthogonal by Löwdin's method, and our own script averages over energy, so counts and shares are approximate.", "A shell's centre is the mean energy of the middle 80% of its filled states, over all its element's atoms, and its marks are the means around their 10% and 90% points. Its count includes its share of the bonds, so a formally empty shell has one too.", "Energies are from the Fermi level, and states are counted down to −12 eV, or −17 for Zr 4d, In 5s and In 5p. A shell may have gaps between its marks, so its centre is a mean and needn't be a level. Weight in a distant band can pull a mark far out, and the centre too.", "Densities of states are of both spins, and are converged to about 5%, except beside narrow peaks and in dips. Those at the Fermi level are averaged over about 0.1 eV, so beside a steep edge they take in its tail.", "The rest of the states lies in shells that aren't named, such as most elements' outer s, or in no orbital, as between the atoms. Most metals' empty p shells aren't projected on, so their neighbours' counts and shares take in part of that weight.", "These states are calculated without spin–orbit coupling, which would split In 5p and Ir 5d."], "caution": "The crystal's structure or ground state is in some doubt; see the notes after the results.", "values": {"filled_shells": {"Zr 4d": {"electrons_per_atom": 3.1, "centre_eV": -3.03, "lower_mark_eV": -5.8, "upper_mark_eV": -0.7}, "Ni 3d": {"electrons_per_atom": 8.8, "centre_eV": -2.33, "lower_mark_eV": -3.6, "upper_mark_eV": -1.2}, "Ir 5d": {"electrons_per_atom": 8.0, "centre_eV": -3.08, "lower_mark_eV": -4.7, "upper_mark_eV": -1.6}, "In 5s": {"electrons_per_atom": 1.1, "centre_eV": -7.05, "lower_mark_eV": -8.6, "upper_mark_eV": -2.7}, "In 5p": {"electrons_per_atom": 2.5, "centre_eV": -3.7, "lower_mark_eV": -6.0, "upper_mark_eV": -0.9}}, "states_at_the_fermi_level_per_eV_per_atom": 0.16, "mean_states_per_eV_per_atom_in_ranges_from_the_fermi_level": {"−1.5 to 0 eV": 0.52, "−0.3 to 0 eV": 0.15, "0 to 0.3 eV": 0.64, "0 to 1.5 eV": 0.44}, "shares_at_the_fermi_level_percent": {"Ni 3d": 39, "Ir 5d": 22, "Zr 4d": 20, "In 5p": 9, "In 5s": 1, "the rest": 8}, "states_at_the_fermi_level_per_eV_per_atom_of_its_element": {"Zr 4d": 0.13, "Ni 3d": 0.25, "Ir 5d": 0.14, "In 5s": 0.008, "In 5p": 0.058}}, "structure": {"cell": {"a": 6.417}, "sites": [["Zr", "4a", 0, 0, 0], ["Ni", "4c", 0.25, 0.25, 0.25], ["Ir", "4d", 0.75, 0.75, 0.75], ["In", "4b", 0.5, 0.5, 0.5]], "relaxed_in": "r²SCAN", "starting_structure": "a calculated one from the Alexandria database"}, "ground_state": {"method": "r²SCAN", "program": "our DFT code", "energy_above_hull_meV_per_atom": 29, "magnetic_order": "antiferromagnetic"}, "notes_on_the_results": {"notes": ["Within 1.5 eV of the Fermi level the density of states, per eV and atom and averaged over about 0.1 eV, is highest (1.10) at the lower end of that range. Within 1.5 eV of the Fermi level it is lowest (0.12) at −0.10 eV.", "The remaining notes are on the crystal's structure and ground state.", "Only some starts reach its moments, and DFT often gives such a metal moments that the real one lacks, so this one's may not be real.", "Spin–orbit coupling takes the ground state's density of states at the Fermi level from 0.16 to 0.20 per eV per atom."]}, "run_times": {"this_property": ["Our DFT code, r²SCAN single point with density of states (8 atoms, 9×9×9 k-mesh, 17×17×17 k-mesh for the density of states, spin-polarised): 60 s on 16 vCPUs (AMD EPYC)."]}}